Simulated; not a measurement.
{"formula": "C6H7NO2S", "space_group": "Pc", "property": "electric field gradients and quadrupole couplings", "method": {"name": "r²SCAN+rVV10", "program": "dft", "known_error": "In our tests on 74 crystals, 83 quadrupole couplings of various elements lay typically 10% from the measured ones, and within 25% four times in five, though small ones can be far off."}, "notes": ["The gradients are for atoms at rest. Vzz is the tensor's principal value of largest size. A coupling is the size of eQVzz/h, for the isotope's tabulated quadrupole moment Q (Stone, IAEA, INDC(NDS)-0833, 2021). A site's number counts its element's sites in the structure's order.", "Our tests had no ²H, and no ¹⁴N in a molecule. Where water or a CH₃, NH₃ or NH₄ group turns, a measured coupling is an average, and can be far smaller.", "The remaining notes are on the crystal's structure and ground state.", "In a crystal of molecules, the gap in r²SCAN+rVV10 was typically 35 to 45% narrower than by G₀W₀ in our tests."], "caution": "The crystal's structure or ground state is in some doubt; see the notes after the results.", "structure": {"cell": {"a": 8.065, "b": 4.902, "c": 8.644, "beta": 108.08}, "sites": [["C", "2a", 0, 0.0329, 0], ["C", "2a", 0.0053, 0.4161, 0.8229], ["C", "2a", 0.1729, 0.0831, 0.0884], ["C", "2a", 0.1783, 0.4634, 0.9124], ["C", "2a", 0.2614, 0.2991, 0.0449], ["C", "2a", 0.918, 0.2006, 0.8684], ["H", "2a", 0.2486, 0.3701, 0.379], ["H", "2a", 0.2391, 0.0484, 0.6898], ["H", "2a", 0.3959, 0.3391, 0.1143], ["H", "2a", 0.5999, 0.4838, 0.8774], ["H", "2a", 0.5978, 0.1863, 0.974], ["H", "2a", 0.9294, 0.1362, 0.5303], ["H", "2a", 0.9385, 0.4559, 0.2203], ["O", "2a", 0.6532, 0.275, 0.607], ["O", "2a", 0.6674, 0.152, 0.2632], ["N", "2a", 0.5797, 0.2784, 0.8643], ["S", "2a", 0.6962, 0.1388, 0.7622]], "relaxed_in": "r²SCAN+rVV10", "starting_structure": "a measured one from the Crystallography Open Database"}, "values": {"sites": {"C1": {"Vzz_1e21_V_per_m2": 3.07, "asymmetry": 0.22}, "C2": {"Vzz_1e21_V_per_m2": 3.05, "asymmetry": 0.24}, "C3": {"Vzz_1e21_V_per_m2": 3.13, "asymmetry": 0.08}, "C4": {"Vzz_1e21_V_per_m2": 3.14, "asymmetry": 0.1}, "C5": {"Vzz_1e21_V_per_m2": 3.53, "asymmetry": 0.04}, "C6": {"Vzz_1e21_V_per_m2": -2.21, "asymmetry": 0.12}, "H1": {"Vzz_1e21_V_per_m2": 2.89, "asymmetry": 0.05, "isotope": "2H", "quadrupole_coupling_size_MHz": 0.2, "highest_NQR_line_MHz": 0.153}, "H2": {"Vzz_1e21_V_per_m2": 2.81, "asymmetry": 0.05, "isotope": "2H", "quadrupole_coupling_size_MHz": 0.194, "highest_NQR_line_MHz": 0.148}, "H3": {"Vzz_1e21_V_per_m2": 2.83, "asymmetry": 0.04, "isotope": "2H", "quadrupole_coupling_size_MHz": 0.196, "highest_NQR_line_MHz": 0.149}, "H4": {"Vzz_1e21_V_per_m2": 3.33, "asymmetry": 0.14, "isotope": "2H", "quadrupole_coupling_size_MHz": 0.23, "highest_NQR_line_MHz": 0.181}, "H5": {"Vzz_1e21_V_per_m2": 3.46, "asymmetry": 0.14, "isotope": "2H", "quadrupole_coupling_size_MHz": 0.239, "highest_NQR_line_MHz": 0.188}, "H6": {"Vzz_1e21_V_per_m2": 2.83, "asymmetry": 0.06, "isotope": "2H", "quadrupole_coupling_size_MHz": 0.196, "highest_NQR_line_MHz": 0.15}, "H7": {"Vzz_1e21_V_per_m2": 2.85, "asymmetry": 0.05, "isotope": "2H", "quadrupole_coupling_size_MHz": 0.197, "highest_NQR_line_MHz": 0.15}, "O1": {"Vzz_1e21_V_per_m2": 11.8, "asymmetry": 0.16, "isotope": "17O", "quadrupole_coupling_size_MHz": 7.31, "highest_NQR_line_MHz": 2.18}, "O2": {"Vzz_1e21_V_per_m2": 12.0, "asymmetry": 0.17, "isotope": "17O", "quadrupole_coupling_size_MHz": 7.42, "highest_NQR_line_MHz": 2.21}, "N": {"Vzz_1e21_V_per_m2": -8.69, "asymmetry": 0.39, "Vzz_axis": "at 68° to the line to its nearest atom, an H", "isotope": "14N", "quadrupole_coupling_size_MHz": 4.3, "highest_NQR_line_MHz": 3.64}, "S": {"Vzz_1e21_V_per_m2": 2.88, "asymmetry": 0.37, "isotope": "33S", "quadrupole_coupling_size_MHz": 4.84, "highest_NQR_line_MHz": 2.47}}}, "ground_state": {"method": "r²SCAN+rVV10", "program": "dft", "energy_above_hull_meV_per_atom": 222, "magnetic_order": "none"}, "notes_on_the_results": {"notes": ["By Löwdin's projections, N's p orbital along the axis of Vzz holds 1.76 electrons, and the two across it 1.29 each on average. These counts move charge from anions to cations, so they compare only between sites with like neighbours, and to about 0.03 electron. In our tests such counts followed large changes of a gradient, but not always those of about 10%.", "The remaining notes are on the crystal's structure and ground state.", "The crystal's relaxation moved far from the starting structure.", "Its volume ends 8% smaller and its cell's b ends 11% shorter than in the measured structure from which it began. The calculation leaves out thermal and zero-point expansion.", "Another structure of this formula, a measured one (COD 2018597) in space group P2_1/c, made of separate C₆H₇O₂NS molecules whose atoms are bonded differently, lies 58 meV per atom below the crystal."]}, "run_times": {"this_property": ["r²SCAN+rVV10 single point with electric field gradients (34 atoms, 120 k-points): 24 s on 16 vCPUs (Intel Xeon).", "r²SCAN+rVV10 single point (34 atoms, 120 k-points): 29 s on 16 vCPUs (Intel Xeon).", "Together these used 14 vCPU-minutes."]}}